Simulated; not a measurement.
{"formula": "Sb4Se3", "space_group": "R-3m", "property": "relaxed structure and formation energy", "method": {"name": "r²SCAN+rVV10", "program": "dft", "known_error": "On layered crystals in our tests, it missed measured formation enthalpies by 0.08 eV per atom and volumes by 1.9% on average."}, "notes": ["The values with spin–orbit coupling rest on a further run, with no atom moved. All the others leave it out.", "The hull is built from a list of measured and predicted phases of these elements, in the same method. Most of those were relaxed by a learned potential and then loosely by DFT, which in a few left the potential's cell as it was.", "A label such as Sb1 counts that element's sites, in the structure's order.", "The formation energy is relative to rhombohedral Sb and trigonal Se."], "caution": "Some of these results are doubtful; see the notes after them.", "values": {"formation_energy_eV_per_atom": -0.186, "energy_above_hull_meV_per_atom": 21, "cohesive_energy_eV_per_atom": 2.94, "band_gap_eV": 0.0, "states_at_fermi_level_per_eV_per_atom": 0.02, "unenhanced_sommerfeld_coefficient_mJ_per_K2_per_mol_of_atoms": 0.05, "density_g_per_cm3": 6.04, "volume_Å3_per_atom": 28.43, "magnetic_order": "none", "formation_energy_with_spin_orbit_eV_per_atom": -0.18, "band_gap_with_spin_orbit_eV": 0.0, "states_at_fermi_level_with_spin_orbit_per_eV_per_atom": 0.019, "dimensions_of_bonding": 2, "is_polar": false, "nearest_neighbours_Å": {"Sb–Se": 2.82, "Sb–Sb": 2.86}, "neighbours": {"Sb1": "3 Sb at 2.86 Å [trigonal pyramid]", "Sb2": "6 Se (3 at 2.82 and 3 at 2.99 Å) [SbSe₆ octahedron, angles 87 to 94°]", "Se1": "6 Sb at 2.99 Å", "Se2": "3 Sb at 2.82 Å"}, "lowest_mixture_of_other_formulas": [{"formula": "Sb2Se3", "space_group": "Pnma", "share_of_atoms": 0.714, "formation_energy_eV_per_atom": -0.289, "structure_is_from": "the Materials Project"}, {"formula": "Sb", "share_of_atoms": 0.286}], "energy_above_that_mixture_meV_per_atom": 21}, "structure": {"cell": {"a": 4.12, "c": 40.619}, "sites": [["Sb", "6c", 0, 0, 0.147], ["Sb", "6c", 0, 0, 0.2885], ["Se", "3a", 0, 0, 0], ["Se", "6c", 0, 0, 0.4153]], "relaxed_in": "r²SCAN+rVV10", "before_relaxation": {"source": "a calculated one from the Alexandria database", "space_group": "R-3m", "cell": {"a": 4.169, "c": 40.983}, "sites": [["Sb", "6c", 0, 0, 0.1469], ["Sb", "6c", 0, 0, 0.2886], ["Se", "3a", 0, 0, 0], ["Se", "6c", 0, 0, 0.4152]]}}, "notes_on_the_results": {"notes": ["DFT reaches this structure both by itself and after a learned potential has taken the relaxation's first steps. No distortion of lower symmetry was looked for, except any that an order of spins or orbitals brings, so the crystal may be unstable against one.", "The states at the Fermi level are averaged over about 0.1 eV. Its bands overlap so little that this average may be what gives it most of them, so they and the Sommerfeld coefficient are only rough.", "The strongest bonds, judged by their lengths, form layers, and the shortest contact between those is Sb–Se at 3.55 Å.", "No moments survive from a start with parallel spins.", "It has no gap, as the valence and conduction bands overlap, by at least 0.15 eV.", "With spin–orbit coupling any gap is at most 0.04 eV.", "Its bands, in r²SCAN+rVV10, touch or overlap only slightly, and that functional can close a real gap."]}, "run_times": {"relaxation_and_ground_state": ["The learned potential PET-MAD, first guess at the structure, which DFT may not use (7 atoms): 15 s on 4 vCPUs (AMD EPYC).", "r²SCAN+rVV10 single point, 2 runs (7 atoms, spin-polarised): 25 s (64 k-points) and 26 s (49 k-points) on 4 vCPUs (AMD EPYC).", "r²SCAN+rVV10 relaxation, 3 runs (7 atoms): from 19 s (98 k-points, 2 steps) to 89 s (98 k-points, 9 steps) on 4 vCPUs (AMD EPYC), summing to 2.4 min.", "r²SCAN+rVV10 relaxation (7 atoms, 256 k-points, 6 steps): 30 s on 16 vCPUs (AMD EPYC).", "r²SCAN+rVV10 single point with band energies, 4 runs (7 atoms, 128 k-points): from 12 s (bands at 62 k-points) to 21 s (bands at 90 k-points) on 4 vCPUs (AMD EPYC), summing to 61 s.", "r²SCAN+rVV10 single point with band energies (7 atoms, 128 k-points, bands at 443 k-points): 22 s on 16 vCPUs (Intel Xeon).", "r²SCAN+rVV10 single point with density of states (7 atoms, 98 k-points, 784-point k-mesh for the density of states): 13 s on 4 vCPUs (AMD EPYC).", "r²SCAN+rVV10+SOC single point with density of states (7 atoms, 98 k-points, 784-point k-mesh for the density of states): 32 s on 16 vCPUs (AMD EPYC).", "r²SCAN+rVV10+SOC single point with band energies, 2 runs (7 atoms, 98 k-points): 31 s (bands at 10 k-points) and 3.4 min (with a search for the band edges) on 16 vCPUs (Intel Xeon).", "Together these used 1.7 vCPU-hours."]}}